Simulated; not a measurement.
{"formula": "Ba2Pt6SiB", "space_group": "R-3m", "property": "Bader charges", "method": {"name": "r²SCAN, with Bader's analysis of the density", "program": "our DFT code", "known_error": "In our tests on over 100 crystals, our DFT code's and VASP's mean charges of an element differed by 0.01 e in the median, and by about 0.3 e at most, in perchlorates, where our DFT code's match a calculation with all the electrons."}, "notes": ["A Bader charge is not an oxidation state: in a salt it's usually smaller, and in an alloy it also counts how the atoms share the space.", "Our own script averages the atoms' charges, and gives any maximum of the density on a bond between two like atoms of a non-metal or metalloid to those atoms.", "Electrons between the atoms, as in an electride, count as an atom's unless the density has a maximum there.", "The values leave out spin–orbit coupling."], "values": {"mean_charges_e": {"Ba": 1.33, "Pt": -0.63, "Si": 0.97, "B": 0.12}, "mean_basin_volumes_Å3": {"Ba": 22.7, "Pt": 21.2, "Si": 11.7, "B": 7.0}}, "structure": {"cell": {"a": 6.147, "c": 17.504}, "sites": [["Ba", "6c", 0, 0, 0.2866], ["Pt", "18h", 0.1482, 0.8518, 0.1105], ["Si", "3a", 0, 0, 0], ["B", "3b", 0, 0, 0.5]], "relaxed_in": "r²SCAN", "starting_structure": "a calculated one from the Alexandria database"}, "ground_state": {"method": "r²SCAN", "program": "our DFT code", "energy_above_hull_meV_per_atom": 46, "magnetic_order": "none"}, "run_times": {"this_property": ["Our DFT code, r²SCAN single point with Bader charges (10 atoms, 448 k-points): 56 s on 4 vCPUs (AMD EPYC)."]}}